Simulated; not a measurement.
{"formula": "Sc5TiZn6", "space_group": "Cmmm", "property": "altermagnetism and spin splitting", "method": {"name": "r²SCAN", "program": "dft", "known_error": "Its classing of a given order agreed with a second analysis for all 137 antiferromagnets in our tests, so it is as sure as the calculated order and structure."}, "notes": ["In the calculated order, spins are opposed in all of the Ti–Ti pairs at 4.67 Å and in none at 6.60 Å. The real crystal's pattern can be another.", "The remaining notes are on the crystal's structure and ground state.", "r²SCAN can give a metal moments that are too large, or that the real one lacks, and can choose the wrong order."], "structure": {"cell": {"a": 4.667, "b": 13.994, "c": 6.603}, "sites": [["Sc", "2a", 0, 0, 0], ["Sc", "4i", 0, 0.3307, 0], ["Sc", "4j", 0, 0.3376, 0.5], ["Ti", "2d", 0, 0, 0.5], ["Zn", "4l", 0, 0.5, 0.2478], ["Zn", "8n", 0, 0.1645, 0.2567]], "relaxed_in": "r²SCAN", "starting_structure": "a calculated one from the Alexandria database"}, "values": {"is_altermagnet": false, "largest_spin_moment_within_a_sphere_μB": 1.13}, "ground_state": {"method": "r²SCAN", "program": "dft", "energy_above_hull_meV_per_atom": 15, "magnetic_order": "antiferromagnetic"}, "notes_on_the_results": {"notes": ["It isn't an altermagnet, since a translation takes one spin's atoms to the other's, which makes the two spins' bands the same at every k-point. None of the orders that were searched is one."]}}